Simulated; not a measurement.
{"series": "TiCpCl3* + AlH3* → TiCpCl2* + AlH3Cl* (Cp is cyclopentadienyl, C5H5), on the clean faces of conductors", "what_changes": "the face", "about": "These values are gathered from the members' own records, and the series may have further members that aren't given here. A pair of members is compared in the methods that have both. The methods disagree on it if two put it in opposite orders, each by more than any stated margin, and it's otherwise too close to tell if one is within that margin. Signs are counted likewise. A percentage is null where the mean size is within the margin. Agreement between methods doesn't show that they're right.", "quantities": [{"quantity": "the reaction's energy, in eV", "methods_and_checks": ["Plane-wave PAW DFT. rev-vdW-DF2 made the structures and vibrations, from starts that learned potentials proposed, and r²SCAN+rVV10, optB88-vdW and RPBE are single points on those structures. optB88-vdW is close kin to rev-vdW-DF2, so their agreement shows little, and RPBE has no dispersion, so it binds large fragments too weakly. A star marks what is adsorbed. Each fragment is alone in its cell on a clean face, where a film that grows is crowded and rough. Energies are electronic, with no zero-point energy unless they say so. Against 9 binding energies of H, O and small molecules on Ru, Rh and Ir, derived from measurements, the mean absolute error was 0.33 eV (29% of the mean size) in rev-vdW-DF2, 0.49 (43%) in r²SCAN+rVV10, 0.33 (29%) in optB88-vdW and 0.29 (25%) in RPBE. In rev-vdW-DF2, all of them were too strong. RPBE's error is mostly that of NH₃ and two alkanes, which it binds too weakly or not at all. In rev-vdW-DF2, 7 differences between them of over 0.2 eV (0.61 on average) were 25% off, and 100% had the right sign. So rev-vdW-DF2 missed our pass mark (0.2 eV and 25%, with differences under 50% off and 85% right in sign). Trends between faces are barely tested. No measured case had a halogen, a precursor or a large ligand, or was on Mo or a compound. In all 26 whole reactions that were checked against tabulated enthalpies (of metal halides, carbonyls and RuO₄), all four methods put the way from the gaseous precursor to the film too far uphill, by a mean 1.6 to 1.9 eV a molecule (47% to 57% of the mean size). Their spread doesn't show this error, and how it's shared among the steps is unknown."], "members": [{"member": "Al₃Ti(110)", "note": "TiCpCl3* is taken as it lands from the gas, with no full bond from its Ti to the slab. A form with one may be much lower, and may be the one in which it lands on another face. TiCpCl3* has a moment in r²SCAN+rVV10 that differs from rev-vdW-DF2's by over 2 μB, so that energy may include the slab's own magnetism. TiCpCl2* has a moment in r²SCAN+rVV10 that differs from rev-vdW-DF2's by over 2 μB, so that energy may include the slab's own magnetism.", "rev-vdW-DF2": -1.02, "r²SCAN+rVV10": -1.07, "optB88-vdW": -0.87, "RPBE": -0.53}, {"member": "γ-TiAl(110)", "note": "TiCpCl3* is taken as it lands from the gas, with no full bond from its Ti to the slab. A form with one may be much lower, and may be the one in which it lands on another face. TiCpCl3* has a moment, but r²SCAN+rVV10 would make the whole slab a magnet. So that method ran without spin, and its energy includes rev-vdW-DF2's change with spin, of -0.10 eV. TiCpCl3* has a moment in RPBE that differs from rev-vdW-DF2's by over 2 μB, so that energy may include the slab's own magnetism. AlH3Cl* is 0.11 eV higher in rev-vdW-DF2 in the lowest pose found with no bond past the usual limit. TiCpCl2* has a moment, but r²SCAN+rVV10 would make the whole slab a magnet. So that method ran without spin, and its energy includes rev-vdW-DF2's change with spin, of -0.02 eV. TiCpCl2* has a moment in RPBE that differs from rev-vdW-DF2's by over 2 μB, so that energy may include the slab's own magnetism.", "rev-vdW-DF2": -1.45, "r²SCAN+rVV10": -1.6, "optB88-vdW": -1.36, "RPBE": -1.03}], "agreement": {"margin": 0.05, "all methods but RPBE": {"on_each_member's_sign": {"agree": 2, "disagree": 0}, "on_each_pair's_order": {"agree": 1, "disagree": 0}}, "all methods": {"on_each_member's_sign": {"agree": 2, "disagree": 0}, "on_each_pair's_order": {"agree": 1, "disagree": 0}}, "r²SCAN+rVV10 against rev-vdW-DF2": {"on_each_member's_sign": {"agree": 2, "disagree": 0}, "on_each_pair's_order": {"agree": 1, "disagree": 0}, "mean_difference": -0.1, "mean_absolute_difference_as_percent_of_the_mean_size": 8.1, "mean_absolute_difference_in_changes_between_members_as_percent_of_their_mean_size": 23.3}, "optB88-vdW against rev-vdW-DF2": {"on_each_member's_sign": {"agree": 2, "disagree": 0}, "on_each_pair's_order": {"agree": 1, "disagree": 0}, "mean_difference": 0.12, "mean_absolute_difference_as_percent_of_the_mean_size": 9.7, "mean_absolute_difference_in_changes_between_members_as_percent_of_their_mean_size": 14.0}, "RPBE against rev-vdW-DF2": {"on_each_member's_sign": {"agree": 2, "disagree": 0}, "on_each_pair's_order": {"agree": 1, "disagree": 0}, "mean_difference": 0.455, "mean_absolute_difference_as_percent_of_the_mean_size": 36.8, "mean_absolute_difference_in_changes_between_members_as_percent_of_their_mean_size": 16.3}}}, {"quantity": "the barrier, as the rise from the reactants to the highest of them, the top and the products, in eV", "methods_and_checks": ["Plane-wave PAW DFT. rev-vdW-DF2 made the structures and vibrations, from starts that learned potentials proposed, and r²SCAN+rVV10, optB88-vdW and RPBE are single points on those structures. optB88-vdW is close kin to rev-vdW-DF2, so their agreement shows little, and RPBE has no dispersion, so it binds large fragments too weakly. A star marks what is adsorbed. Each fragment is alone in its cell on a clean face, where a film that grows is crowded and rough. Energies are electronic, with no zero-point energy unless they say so. Against 15 barriers of small molecules on Ru, Rh, Ir and NiAl, derived from measurements (three are those of functionals that match molecular beams, one of them RPBE), the mean absolute error was 0.41 eV (46% of the mean size) in rev-vdW-DF2, 0.50 (55%) in r²SCAN+rVV10, 0.35 (39%) in optB88-vdW and 0.16 (18%) in RPBE. On average rev-vdW-DF2 put the 7 from the gas 0.56 eV (77%) too low, the 5 splittings on the surface 0.29 eV (31%) too low and the 3 recombinations 0.28 eV (22%) too high. In rev-vdW-DF2, 29 differences between them of over 0.2 eV (0.87 on average) were 58% off, and 86% had the right sign. So rev-vdW-DF2 missed our pass mark (0.2 eV and 25%, with differences under 50% off and 85% right in sign). RPBE met it. Trends between faces are barely tested. No measured case had a halogen, a precursor or a large ligand, or was on Mo or a silicide. In all 26 whole reactions that were checked against tabulated enthalpies (of metal halides, carbonyls and RuO₄), all four methods put the way from the gaseous precursor to the film too far uphill, by a mean 1.6 to 1.9 eV a molecule (47% to 57% of the mean size). Their spread doesn't show this error, and how it's shared among the steps is unknown."], "members": [{"member": "Al₃Ti(110)", "note": "On the lowest proposed path DFT couldn't converge this step's saddle, so the barrier is only an estimate, which may be too high or too low. TiCpCl3* is taken as it lands from the gas, with no full bond from its Ti to the slab. A form with one may be much lower, and may be the one in which it lands on another face. TiCpCl3* has a moment in r²SCAN+rVV10 that differs from rev-vdW-DF2's by over 2 μB, so that energy may include the slab's own magnetism. TiCpCl2* has a moment in r²SCAN+rVV10 that differs from rev-vdW-DF2's by over 2 μB, so that energy may include the slab's own magnetism. The top has a moment in r²SCAN+rVV10 that differs from rev-vdW-DF2's by over 2 μB, so that energy may include the slab's own magnetism.", "r²SCAN+rVV10": 0.58, "optB88-vdW": 0.56, "RPBE": 0.77}, {"member": "γ-TiAl(110)", "note": "On the lowest proposed path DFT couldn't converge this step's saddle, so the barrier is only an estimate, which may be too high or too low. Further bonds part past its top. TiCpCl3* is taken as it lands from the gas, with no full bond from its Ti to the slab. A form with one may be much lower, and may be the one in which it lands on another face. TiCpCl3* has a moment, but r²SCAN+rVV10 would make the whole slab a magnet. So that method ran without spin, and its energy includes rev-vdW-DF2's change with spin, of -0.10 eV. TiCpCl3* has a moment in RPBE that differs from rev-vdW-DF2's by over 2 μB, so that energy may include the slab's own magnetism. AlH3Cl* is 0.11 eV higher in rev-vdW-DF2 in the lowest pose found with no bond past the usual limit. TiCpCl2* has a moment, but r²SCAN+rVV10 would make the whole slab a magnet. So that method ran without spin, and its energy includes rev-vdW-DF2's change with spin, of -0.02 eV. TiCpCl2* has a moment in RPBE that differs from rev-vdW-DF2's by over 2 μB, so that energy may include the slab's own magnetism. The top has a moment, but r²SCAN+rVV10 would make the whole slab a magnet. So that method ran without spin, and its energy includes rev-vdW-DF2's change with spin, of -0.11 eV. The top has a moment in RPBE that differs from rev-vdW-DF2's by over 2 μB, so that energy may include the slab's own magnetism. ", "rev-vdW-DF2": 0.35, "r²SCAN+rVV10": 0.36, "optB88-vdW": 0.34, "RPBE": 0.4}]}]}